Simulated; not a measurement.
{"film": "amorphous ZrSiO₄", "guest": "Ta", "charge": "+5", "method": "Plane-wave PAW DFT in our DFT code, at Γ, in fixed periodic cells with one added atom of the guest. Many starts were proposed by a learned potential, and r²SCAN found every structure here, with a cutoff of 330 eV, coarse grids and a held total spin. Energies are single points at those structures, with a free spin and the program's search for lower electronic states, in r²SCAN, r²SCAN+rVV10 and PBEsol at 570 eV, and in HSE06 and DD-PBE0 at 510 eV. (The cutoffs are smooth, and the program's warnings quote their upper ends, 10% higher.) Another method may prefer another site, spin or path than r²SCAN's. DD-PBE0 is PBE0 with 1/ε∞ of exact exchange, here 0.3. A full shell with a wide gap was tested for a magnetic state only in r²SCAN. There is no spin–orbit coupling, and no thermal or zero-point term. A cell's highest filled and lowest empty Kohn–Sham levels are given where they lie at the guest, shifted for its images, which can put them outside the gap.", "cells": "The film is modelled by 6 periodic cells, with no surface, which were chosen from 8 for a low energy, a wide gap and few dangling bonds. First the learned potential PET-MAD-S 1.6 quenched them from the melt at a median rate of about 70 K/ps, with springs to keep hot anions from pairing. r²SCAN, in an earlier build of our DFT code, then aged each by keeping whichever of over 100 local disturbances lowered it, and r²SCAN+rVV10 relaxed it to zero stress. This record uses 2 of them.", "check_against_measurements": "This film and charge haven't been checked. In the method's main check, which it missed, singly charged ions' barriers in SiO₂ and As₂Se₃ were about a quarter too low. Six looser comparisons were from 56% too low to 31% too high, and four disputed or doubtful measurements were missed by factors of 2 to 9.", "known_errors": "Cells' barriers scatter by a median 21% of their mean. A missed chain leaves a barrier too high, and a missed site too low. Searched twice as hard from another seed, 11 barriers under 2.8 eV moved by a mean of 7% (37% at worst). Higher ones are usually too high: 11 moved by a mean of 12% (39% at worst), mostly downwards. The RPA, at r²SCAN's structures, differed from 113 full shells' barriers by a mean of 4%, and VASP's r²SCAN from 14 barriers by 1%. In cells four times as large, 9 barriers at charge +1 moved by a mean of 1.4%, and 3 other saddles weren't found again. Real films have rarer and deeper traps, and other defects, than a few small cells do.", "film_alone": {"atoms_in_a_cell": {"O": 72, "Si": 18, "Zr": 18}, "density_g_per_cm3": 3.84, "r²SCAN_permittivity_at_Γ_as_a_median_of_three_cells": {"static": 10.43, "optical": 3.29}, "gap_at_Γ_eV": {"r²SCAN": 4.34, "r²SCAN+rVV10": 4.32, "PBEsol": 3.81, "HSE06": 5.51, "DD-PBE0": 6.78}}, "definitions": "A cell's barrier is the highest top on the lowest chain of hops found that takes the guest from its lowest site to a site at least 10 Å away, and counts from the lowest site. The search, in r²SCAN, pulled the guest from the low sites in many directions, ran elastic bands between some of them, converged the saddles that mattered, and relaxed to both sides of each. The other methods were run only at the first site and r²SCAN's one or two highest tops, so they can miss their own highest. It's that atom's own barrier, with no field and no other defect. The charge is the whole cell's, and the barrier has no correction for its images. The film's strain energy is that of its atoms as they stand, with the guest taken away, over the untouched film. Its lasting change compares the last site with the first, each emptied and relaxed. Two of the film's atoms count as bonded up to 0.33 Å over their covalent radii's sum, unless both are Si, Ge, B or P and they share two or more N, O or C neighbours. A bond is listed as broken or made only if their distance also changes by over 0.5 Å, and a metal's contacts with metals, Si or Ge aren't listed.", "this_charge's_mean_energy_over_the_stablest_at_mid-gap_eV": {"r²SCAN": 0.0, "HSE06": 0.0}, "mean_barrier_eV": {"r²SCAN": 6.8, "r²SCAN+rVV10": 6.74, "PBEsol": 6.18, "HSE06": 7.06, "DD-PBE0": 7.21}, "methods_spread_percent_of_r²SCAN's": 15, "methods_agree_on_the_cells'_order": true, "rates": {"about": "log₁₀ of the rate a second of such a move, from each method's mean barrier, with an assumed prefactor of 10¹³ a second, no field, and the film and the charge unchanged. An error of 0.2 eV is 1.5 powers of ten at 400 °C.", "100 °C": {"r²SCAN": -78.8, "r²SCAN+rVV10": -78.0, "PBEsol": -70.5, "HSE06": -82.4, "DD-PBE0": -84.4, "r²SCAN's_slowest_and_fastest_cells": [-87.8, -69.8]}, "400 °C": {"r²SCAN": -37.9, "r²SCAN+rVV10": -37.5, "PBEsol": -33.3, "HSE06": -39.9, "DD-PBE0": -41.0, "r²SCAN's_slowest_and_fastest_cells": [-42.9, -32.9]}}, "by_cell": {"cell 1": {"search": "151 pulls and 3 bands met 120 sites and 5 converged saddles, in 8,612 force calls, of which the last 5,557 gained little or nothing.", "barrier_eV": {"r²SCAN": 7.47, "r²SCAN+rVV10": 7.41, "PBEsol": 6.69, "HSE06": 7.64, "DD-PBE0": 7.76, "RPA on r²SCAN's orbitals, at Γ only, with a screening cutoff of 400 eV": 7.67}, "r²SCAN": {"lowest_site": {"film's_bonds_changed": {"broken": {"Zr–O": 11}, "made": {"Zr–O": 12, "Si–O": 1}}, "neighbours_Å": "O 1.85, O 1.87, O 1.97, O 2.08, O 2.19, O 2.20", "guest's_Bader_charge_e": 3.01, "cell's_moment_μB": 0, "lowest_empty_level": {"over_the_film's_valence_edge_eV": 2.82, "share_on_the_guest": 0.45}, "film's_strain_energy_eV": 12.83, "atoms_within_3.6_Å_of_the_guest_xyz": "O -0.05 1.63 -0.88; O 0.63 -1.04 -1.43; O 1.50 0.12 1.27; O -1.72 -1.18 0.07; O 0.15 -1.76 1.31; O -1.31 1.11 1.37; Si 1.07 -1.00 2.53; Si -1.34 -2.45 1.18; Si -0.91 1.17 2.98; Si 0.27 -2.25 -2.48; O -0.21 -0.28 3.40; Zr -2.09 2.75 0.04; O 2.05 2.91 0.40"}, "highest_top": {"distance_from_the_lowest_site_Å": 4.3, "film's_bonds_changed_since_then": {"broken": {"Zr–O": 11, "Si–O": 1}, "made": {"Zr–O": 7, "Si–O": 2}}, "neighbours_Å": "O 1.93, O 1.95, O 2.00, O 2.07, O 2.17, O 2.26, O 2.69", "guest's_Bader_charge_e": 2.9, "cell's_moment_μB": 0, "highest_filled_level": {"over_the_film's_valence_edge_eV": -0.88, "share_on_the_guest": 0.02}, "lowest_empty_level": {"over_the_film's_valence_edge_eV": 2.04, "share_on_the_guest": 0.48}, "film's_strain_energy_eV": 17.11, "atoms_within_3.6_Å_of_the_guest_xyz": "O -0.03 -0.19 1.92; O -0.92 1.66 0.45; O 1.87 -0.34 0.64; O -1.35 0.29 -1.55; O 0.74 -1.26 -1.60; O -0.41 -2.19 0.36; O -2.38 -0.69 1.06; Si -2.09 1.60 -0.73; Si 1.60 0.06 2.36; Zr 1.78 -2.37 -0.14; Si -1.87 -2.23 1.19; O 0.95 2.51 -1.86; Zr -1.17 -1.40 -2.82"}, "hops": [{"top_eV": 4.86, "top_is": "the highest point of a pull or a band, as no saddle converged", "neighbours_at_the_top_Å": "O 1.74, O 1.96, O 2.05, O 2.06, O 2.25, O 2.31", "next_site_eV": 2.05, "neighbours_there_Å": "O 1.77, O 1.84, O 1.96, O 2.11, O 2.16", "guest_moves_Å": 1.9, "film's_largest_move_Å": 3.3, "lesser_sites_passed": 2}, {"top_eV": 7.47, "top_is": "the highest point of a pull or a band, as no saddle converged", "neighbours_at_the_top_Å": "O 1.93, O 1.95, O 2.00, O 2.07, O 2.17, O 2.26, O 2.69", "next_site_eV": 2.04, "neighbours_there_Å": "O 1.95, O 1.99, O 2.00, O 2.03, O 2.11, O 2.13, O 2.20", "guest_moves_Å": 2.4, "film's_largest_move_Å": 3.7, "lesser_sites_passed": 1}, {"top_eV": 4.02, "neighbours_at_the_top_Å": "O 1.92, O 1.95, O 2.08, O 2.12, O 2.15, O 2.16, O 2.33, O 2.54", "next_site_eV": 2.87, "neighbours_there_Å": "O 1.94, O 1.98, O 2.01, O 2.04, O 2.11, O 2.13, O 2.16", "guest_moves_Å": 1.7, "film's_largest_move_Å": 1.7, "lesser_sites_passed": 1}, {"top_eV": 5.12, "top_is": "the highest point of a pull or a band, as no saddle converged", "neighbours_at_the_top_Å": "O 1.84, O 1.91, O 1.92, O 2.02, O 2.08, O 2.50", "next_site_eV": 3.04, "neighbours_there_Å": "O 1.87, O 1.91, O 2.03, O 2.03, O 2.09, O 2.18", "guest_moves_Å": 2.1, "film's_largest_move_Å": 1.5}, {"top_eV": 5.02, "top_is": "the highest point of a pull or a band, as no saddle converged", "neighbours_at_the_top_Å": "O 1.81, O 1.89, O 1.95, O 1.97, O 2.05", "next_site_eV": 2.92, "neighbours_there_Å": "O 1.85, O 1.86, O 1.97, O 2.10, O 2.12, O 2.15", "guest_moves_Å": 0.9, "film's_largest_move_Å": 1.0}, {"top_eV": 6.34, "top_is": "the highest point of a pull or a band, as no saddle converged", "neighbours_at_the_top_Å": "O 1.90, O 1.90, O 1.90, O 1.90, O 2.28, O 2.95", "next_site_eV": 3.6, "neighbours_there_Å": "O 1.91, O 1.91, O 1.92, O 1.97, O 2.15, O 2.16", "guest_moves_Å": 2.9, "film's_largest_move_Å": 2.5, "lesser_sites_passed": 1}], "film's_bonds_changed_at_the_end": {"broken": {"Zr–O": 31, "Si–O": 6}, "made": {"Zr–O": 31, "Si–O": 5}}, "lasting_change_in_the_film_eV": 0.52}}, "cell 2": {"search": "499 pulls (86 of them drawing together atoms of the film that had lost a bond) and 11 bands met 396 sites and 12 converged saddles, in 26,597 force calls, of which the last 8,291 gained little or nothing.", "barrier_eV": {"r²SCAN": 6.13, "r²SCAN+rVV10": 6.06, "PBEsol": 5.68, "HSE06": 6.49, "DD-PBE0": 6.65}, "r²SCAN": {"lowest_site": {"film's_bonds_changed": {"broken": {"Zr–O": 14, "Si–O": 3}, "made": {"Zr–O": 12, "Si–O": 3}}, "neighbours_Å": "O 1.77, O 1.94, O 1.94, O 2.00, O 2.01", "guest's_Bader_charge_e": 2.99, "cell's_moment_μB": 0, "film's_strain_energy_eV": 12.72, "atoms_within_3.6_Å_of_the_guest_xyz": "O -0.69 -1.40 -0.84; O -0.13 1.44 -1.29; O 1.88 0.00 -0.48; O 0.50 -0.77 1.77; O -1.35 0.76 1.28; Zr 1.85 1.26 -2.15; Si 0.96 -2.38 1.76; O 1.93 -2.58 0.45; Zr -0.60 0.33 3.31; O -0.42 -3.16 1.50; Si -2.85 1.32 1.72"}, "highest_top": {"distance_from_the_lowest_site_Å": 1.8, "film's_bonds_changed_since_then": {"broken": {"Zr–O": 8, "Si–O": 1}, "made": {"Zr–O": 12, "Si–O": 1}}, "neighbours_Å": "O 1.82, O 1.84, O 2.08, O 2.09, O 2.19, O 2.87", "guest's_Bader_charge_e": 2.92, "cell's_moment_μB": 0, "lowest_empty_level": {"over_the_film's_valence_edge_eV": 0.96, "share_on_the_guest": 0.61}, "film's_strain_energy_eV": 13.19, "atoms_within_3.6_Å_of_the_guest_xyz": "O 0.93 -1.52 0.35; O 0.92 0.35 -1.55; O -1.38 1.43 0.60; O -0.63 -0.38 1.96; O -2.03 -0.81 -0.08; Si -2.09 0.09 1.40; O 2.36 0.28 1.61; O 0.09 -2.24 -2.10; Zr 2.02 -1.64 -1.64; Zr 1.03 -1.61 2.67; Si -3.12 -0.48 -1.42; O -2.17 -0.91 -2.63"}, "hops": [{"top_eV": 4.68, "top_is": "the highest point of a pull or a band, as no saddle converged", "neighbours_at_the_top_Å": "O 1.79, O 1.86, O 2.00, O 2.05, O 2.13, O 2.43", "next_site_eV": 2.13, "neighbours_there_Å": "O 1.81, O 1.87, O 1.96, O 2.01, O 2.20, O 2.33", "guest_moves_Å": 1.4, "film's_largest_move_Å": 2.3}, {"top_eV": 6.13, "neighbours_at_the_top_Å": "O 1.82, O 1.84, O 2.08, O 2.09, O 2.19, O 2.87", "next_site_eV": 2.93, "neighbours_there_Å": "O 1.88, O 1.90, O 2.03, O 2.10, O 2.17, O 2.19, O 2.59", "guest_moves_Å": 2.7, "film's_largest_move_Å": 2.1, "lesser_sites_passed": 3}, {"top_eV": 5.61, "top_is": "the highest point of a pull or a band, as no saddle converged", "neighbours_at_the_top_Å": "O 1.79, O 1.88, O 2.06, O 2.10, O 2.11, O 2.28", "next_site_eV": 0.52, "neighbours_there_Å": "O 1.82, O 1.89, O 1.90, O 1.95, O 2.13", "guest_moves_Å": 4.6, "film's_largest_move_Å": 1.3, "lesser_sites_passed": 7}, {"top_eV": 5.34, "top_is": "the highest point of a pull or a band, as no saddle converged", "neighbours_at_the_top_Å": "O 1.78, O 1.97, O 2.05, O 2.06, O 2.58, O 2.74, O 2.79", "next_site_eV": 2.48, "neighbours_there_Å": "O 1.75, O 2.03, O 2.07, O 2.09, O 2.11, O 2.29", "guest_moves_Å": 2.5, "film's_largest_move_Å": 3.4, "lesser_sites_passed": 10}, {"top_eV": 4.94, "top_is": "the highest point of a pull or a band, as no saddle converged", "neighbours_at_the_top_Å": "O 1.83, O 1.90, O 2.01, O 2.04, O 2.39, O 2.42", "next_site_eV": 1.24, "neighbours_there_Å": "O 1.88, O 1.92, O 1.97, O 1.98, O 2.07", "guest_moves_Å": 4.5, "film's_largest_move_Å": 3.0, "lesser_sites_passed": 6}, {"top_eV": 4.07, "neighbours_at_the_top_Å": "O 1.77, O 1.91, O 2.12, O 2.25, O 2.26, O 2.28, O 2.50", "next_site_eV": 3.32, "neighbours_there_Å": "O 1.83, O 2.01, O 2.08, O 2.08, O 2.15, O 2.25, O 2.32, O 2.74", "guest_moves_Å": 4.3, "film's_largest_move_Å": 1.9, "lesser_sites_passed": 8}], "film's_bonds_changed_at_the_end": {"broken": {"Zr–O": 12, "Si–O": 3}, "made": {"Zr–O": 15, "Si–O": 3}}, "lasting_change_in_the_film_eV": -1.75}}}, "doubts": ["Some of these results are doubtful; see the notes after them."], "notes_on_the_results": {"doubts": ["The highest top in cell 1 is the highest point of a pull or a band, as no saddle converged, so it's rough, and more often too high than too low."]}, "run_times": ["further relaxations at one charge, in r²SCAN at the searches' cutoff, in our DFT code, 2 runs (109 atoms): 79 to 114 s each on one H100.", "a stretch of the search for hops, in r²SCAN at the searches' cutoff, in our DFT code, 4 runs (109 atoms): 401 to 2,580 s each on one H100.", "searches for saddles and their ends with a learned potential, and not DFT, 4 runs (109 atoms): 819 to 997 s each on one shared H100.", "single points in r²SCAN, with the search for lower states, in our DFT code, 8 runs (108 to 109 atoms): 174 to 630 s each on 8 vCPUs (AMD EPYC 9755).", "single points in r²SCAN, then r²SCAN+rVV10, then PBEsol, with the search for lower states, in our DFT code, 4 runs (109 atoms): 135 to 159 s each on 8 vCPUs (AMD EPYC 9755).", "single points in HSE06, then DD-PBE0, with the search for lower states, in our DFT code, 4 runs (109 atoms): 17 to 27 s each on one H100.", "relaxations of the film with the guest taken out, in r²SCAN at the searches' cutoff, in our DFT code, 2 runs (108 atoms): 410 to 416 s each on 4 vCPUs (AMD EPYC 9755).", "single point with r²SCAN, then the RPA, in our DFT code, 2 runs (109 atoms): 42 to 54 s each on one H100.", "bands that could complete a lower chain, in r²SCAN at the searches' cutoff, in our DFT code (109 atoms): 45 s on one H100."]}